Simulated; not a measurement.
{"formula": "Sr2PtGa3", "space_group": "Fmmm", "property": "relaxed structure and formation energy", "method": {"name": "r²SCAN", "program": "our DFT code", "known_error": "On alloys and other crystals with few anions or none in our tests, it missed measured formation enthalpies by 0.05 eV per atom and volumes by 1.5% on average. Its competing phases and elements may have used any of our builds. Put on one zero, their energies agreed within 0.13 meV per atom in nine of ten, but about one magnetic run in fifty ended in another state."}, "notes": ["A learned potential took the relaxation's first steps, and DFT finished it. No distortion of lower symmetry was looked for, except any that an order of spins or orbitals brings, so the crystal may be unstable against one.", "The values with spin–orbit coupling rest on a further run, with no atom moved. All the others leave it out. In our tests on six compounds, our DFT code and VASP differed by 0.01 eV per atom on average in the coupling's effect on the formation energy.", "The hull is built from a list of measured and predicted phases of these elements, in the same method. Most of those were relaxed by a learned potential and then loosely by DFT, which in a few left the potential's cell as it was.", "In our tests the cohesive energies of 22 transition metals missed by 0.4 eV per atom on average, and a compound carries its elements' errors in proportion.", "The states at the Fermi level are averaged over about 0.1 eV.", "A label such as Sr1 counts that element's sites, in the structure's order.", "The formation energy is relative to fcc Sr (ferromagnetic in r²SCAN, unlike the real metal; the moments lower that metal by about 8 meV per Sr atom), fcc Pt and α-Ga."], "values": {"formation_energy_eV_per_atom": -0.703, "energy_above_hull_meV_per_atom": 58, "cohesive_energy_eV_per_atom": 3.67, "band_gap_eV": 0.0, "states_at_fermi_level_per_eV_per_atom": 0.55, "unenhanced_sommerfeld_coefficient_mJ_per_K2_per_mol_of_atoms": 1.29, "density_g_per_cm3": 6.4, "volume_Å3_per_atom": 25.07, "magnetic_order": "none", "formation_energy_with_spin_orbit_eV_per_atom": -0.691, "band_gap_with_spin_orbit_eV": 0.0, "states_at_fermi_level_with_spin_orbit_per_eV_per_atom": 0.55, "dimensions_of_bonding": 3, "is_polar": false, "nearest_neighbours_Å": {"Pt–Ga": 2.49, "Sr–Pt": 3.28, "Sr–Ga": 3.34}, "neighbours": {"Sr1": "8 Ga (4 at 3.37 and 4 at 3.40 Å) and 4 Pt at 3.42 Å", "Sr2": "2 Pt at 3.28 Å and 10 Ga (4 at 3.34 and 6 at 3.50 Å)", "Pt": "3 Ga (1 at 2.49 and 2 at 2.50 Å) and 6 Sr (2 at 3.28 and 4 at 3.42 Å)", "Ga1": "1 Pt at 2.49 Å, 2 Ga at 2.52 Å and 6 Sr (4 at 3.40 and 2 at 3.50 Å)", "Ga2": "1 Pt at 2.50 Å, 2 Ga at 2.52 and 2.55 Å and 6 Sr (2 at 3.34, 2 at 3.37 and 2 at 3.50 Å)"}, "lowest_mixture_of_other_formulas": [{"formula": "SrGa2", "space_group": "P6/mmm", "share_of_atoms": 0.5, "formation_energy_eV_per_atom": -0.602, "structure_is_from": "the Materials Project"}, {"formula": "SrPtGa", "space_group": "P2_13", "share_of_atoms": 0.5, "formation_energy_eV_per_atom": -0.92, "structure_is_from": "Alexandria"}], "energy_above_that_mixture_meV_per_atom": 58}, "structure": {"cell": {"a": 8.775, "b": 9.172, "c": 14.95}, "sites": [["Sr", "8f", 0.25, 0.25, 0.25], ["Sr", "8h", 0, 0.2355, 0], ["Pt", "8i", 0, 0, 0.1647], ["Ga", "8i", 0, 0, 0.3312], ["Ga", "16n", 0.2512, 0, 0.0852]], "relaxed_in": "r²SCAN", "before_relaxation": {"source": "a calculated one from the Alexandria database", "space_group": "Fmmm", "cell": {"a": 8.847, "b": 9.088, "c": 15.244}, "sites": [["Sr", "8f", 0.25, 0.25, 0.25], ["Sr", "8h", 0, 0.2368, 0], ["Pt", "8i", 0, 0, 0.1658], ["Ga", "8i", 0, 0, 0.3309], ["Ga", "16n", 0.2493, 0, 0.0854]]}}, "notes_on_the_results": {"notes": ["Another structure of this formula, one from Alexandria in space group Pmm2, lies 17 meV per atom below the crystal. That structure has a formation energy of −0.719 eV per atom and 25.0 Å³ per atom, and is listed with 6 atoms in its primitive cell. On its own mesh of k-points, that structure's gap is zero in r²SCAN.", "No moments survive from a start with parallel spins."]}, "run_times": {"relaxation_and_ground_state": ["The learned potential PET-MAD, first guess at the structure, which DFT may not use (12 atoms): 11 s on 4 vCPUs (AMD EPYC).", "Our DFT code, r²SCAN single point, 3 runs (12 atoms): from 19 s (32 k-points, spin-polarised) to 48 s (128 k-points, spin-polarised, light settings) on 4 vCPUs (Intel Xeon), summing to 91 s.", "Our DFT code, r²SCAN single point (12 atoms, 288 k-points): 11 s on 16 vCPUs (Intel Xeon).", "Our DFT code, r²SCAN relaxation, 2 runs (12 atoms): 14 s (147 k-points, 5 steps) and 33 s (288 k-points, 6 steps) on 16 vCPUs (Intel Xeon).", "Our DFT code, r²SCAN single point with band energies (12 atoms, 147 k-points, bands at 137 k-points): 21 s on 16 vCPUs (Intel Xeon).", "Our DFT code, r²SCAN single point with density of states (12 atoms, 75 k-points, 600-point k-mesh for the density of states): 13 s on 16 vCPUs (Intel Xeon).", "Our DFT code, r²SCAN+SOC single point with density of states (12 atoms, 75 k-points, 600-point k-mesh for the density of states): 40 s on 16 vCPUs (Intel Xeon).", "Together these used 42 vCPU-minutes."]}}